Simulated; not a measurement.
{"formula": "Cs2ZnGe3S8", "space_group": "P2_1/c", "property": "the gap in a hybrid made for molecules, with unscreened exchange at long range", "method": {"name": "a long-range corrected hybrid, starting from the crystal as relaxed in r²SCAN+rVV10", "program": "dft", "settings": {"hybrid": "CAM-B3LYP"}, "run_in": "CAM-B3LYP", "as_run": ["The DFT code calculated the crystal as relaxed in r²SCAN+rVV10, with no atom moved, in CAM-B3LYP, which has 19% exact exchange at short range and 65% at long range, with parameters fitted to molecules."], "in_general": "CAM-B3LYP (Yanai et al., 2004) and LC-ωPBE (Vydrov and Scuseria, 2006) lack a crystal's screening. Spin–orbit coupling and zero-point motion are left out. Allowing for those, in our tests CAM-B3LYP's gaps were 1 to 3 eV too wide in semiconductors and main-group oxides, and LC-ωPBE's 4 to 5, reaching 5 and 7 with partly filled d shells. CAM-B3LYP was within about 1 eV in alkali halides and alkaline-earth fluorides. The DFT code gives the levels and the moments. Our own scripts find the band edges, taking levels between the k-mesh's points from a like hybrid of shorter range."}, "notes": ["The DFT code calculated the crystal as relaxed in r²SCAN+rVV10, with no atom moved, in CAM-B3LYP, which has 19% exact exchange at short range and 65% at long range, with parameters fitted to molecules."], "values": {"band_gap_by_CAM-B3LYP_in_eV": 6.01}, "structure": {"cell": {"a": 7.254, "b": 16.974, "c": 15.147, "beta": 125.58}, "sites": [["Cs", "4e", 0.1738, 0.0588, 0.3909], ["Cs", "4e", 0.2118, 0.6523, 0.4404], ["Zn", "4e", 0.1977, 0.1462, 0.7375], ["Ge", "4e", 0.3107, 0.6467, 0.7697], ["Ge", "4e", 0.4689, 0.0217, 0.1966], ["Ge", "4e", 0.4718, 0.6843, 0.207], ["S", "4e", 0.1984, 0.6453, 0.8757], ["S", "4e", 0.1578, 0.5433, 0.6508], ["S", "4e", 0.157, 0.7501, 0.1521], ["S", "4e", 0.3261, 0.0333, 0.8474], ["S", "4e", 0.317, 0.2358, 0.3357], ["S", "4e", 0.3515, 0.1417, 0.12], ["S", "4e", 0.3463, 0.5638, 0.1297], ["S", "4e", 0.32, 0.1483, 0.6264]], "relaxed_in": "r²SCAN+rVV10", "starting_structure": "a calculated one from the Open Quantum Materials Database"}, "notes_on_the_results": {"notes": ["Band gap (CAM-B3LYP): 6.01 eV, indirect, from a point near k = (0.5, 0, −0.72) to Γ. The least direct gap is 6.09 eV, at Γ. r²SCAN+rVV10's own gap is 2.41 eV, and its least direct gap is 2.47 eV. Here k is in the reciprocal axes of the conventional cell."]}, "run_times": {"this_calculation": ["CAM-B3LYP single point (56 atoms, 4 k-points): 7.5 min on 32 vCPUs (Intel Xeon).", "The DFT code, double-range-separated hybrid single point with band energies (56 atoms, 4 k-points, bands at 7 k-points): 2.8 h on 32 vCPUs (Intel Xeon).", "Together these used 94 vCPU-hours."]}}